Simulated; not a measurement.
{"formula": "La2IrPd3As4", "space_group": "P-4m2", "property": "plasma frequency and Fermi velocity", "method": {"name": "r²SCAN", "program": "The DFT code and BoltzTraP2 26.3.1", "known_error": "In our tests on 28 metals, its plasma frequencies missed the measured ones by 13% in the median and were mostly too high, most of all in the magnets Fe and FeSn, at 1.7 and 2.6 times the measured."}, "notes": ["BoltzTraP2 interpolated the bands from 660 irreducible k-points. The sums over the Fermi surface are at 300 K, without spin–orbit coupling. The plasma frequency is Drude's, unscreened. All electrons are taken to have one mean free path λ, which isn't calculated. Correlations that make electrons heavier are left out.", "These are the figures of the magnetic order that is given, and can change much with that order."], "caution": "The crystal's structure or ground state is in some doubt; see the notes after the results.", "structure": {"cell": {"a": 4.434, "c": 9.9}, "sites": [["La", "2g", 0, 0.5, 0.2499], ["Ir", "1a", 0, 0, 0], ["Pd", "1b", 0.5, 0.5, 0], ["Pd", "2g", 0, 0.5, 0.6206], ["As", "1c", 0.5, 0.5, 0.5], ["As", "1d", 0, 0, 0.5], ["As", "2g", 0, 0.5, 0.8719]], "relaxed_in": "r²SCAN", "starting_structure": "a calculated one from the Alexandria database"}, "values": {"plasma_frequency_eV": 3.37, "rms_fermi_velocity_1e5_m_per_s": 4.96, "resistivity_times_mean_free_path_1e-16_ohm_m2": 23.6, "lowest_plasma_frequency_eV": 2.47, "highest_plasma_frequency_eV": 3.73, "resistivity_times_mean_free_path_along_best_axis_1e-16_ohm_m2": 18.5, "resistivity_times_mean_free_path_along_worst_axis_1e-16_ohm_m2": 52.6, "spin_polarisation_of_current_percent": 12}, "ground_state": {"method": "r²SCAN", "program": "dft", "energy_above_hull_meV_per_atom": 105, "magnetic_order": "ferromagnetic", "kind_of_order_is_decided_in_this_method": false}, "notes_on_the_results": {"notes": ["The plasma frequency is 3.73 eV in the ab plane and 2.47 along c, with a root mean square of 3.37.", "The resistivity times λ is 18.5 × 10⁻¹⁶ Ω m² in the ab plane and 52.6 along c, with a harmonic mean of 23.6.", "The mean plasma frequency is 2.52 eV for the majority spin and 2.23 eV for the minority spin, which add in squares. In these sums the two spins have 0.19 and 0.15 states per eV and atom, with root-mean-square velocities of 4.98 and 4.93 × 10⁵ m/s. With one relaxation time, the current's spin polarisation is 12%, in favour of the majority spin.", "The remaining notes are on the crystal's structure and ground state.", "The magnetic order is undecided, since the lowest states are too close to rank with confidence. DFT often gives a metal weak moments that the real one lacks, so this one's may not be real."]}, "run_times": {"this_property": ["r²SCAN single point with band energies, 7 runs (10 atoms, 512 k-points, spin-polarised): from 23 s (bands at 50 k-points) to 3.4 min (bands at 660 k-points) on 16 vCPUs, summing to 11 min.", "BoltzTraP2, band interpolation and Boltzmann transport, 4 runs (10 atoms): from 6 s (11 bands, 50 irreducible k-points) to 12 s (12 bands, 660 irreducible k-points) on 4 vCPUs (AMD EPYC), summing to 34 s.", "Together these used 3.1 vCPU-hours."]}}